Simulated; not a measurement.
{"formula": "Ta3V8Ir", "space_group": "R3m", "property": "plasma frequency and Fermi velocity", "method": {"name": "r²SCAN", "program": "The DFT code and BoltzTraP2 26.3.1", "known_error": "In our tests on 28 metals, its plasma frequencies missed the measured ones by 13% in the median and were mostly too high, most of all in the magnets Fe and FeSn, at 1.7 and 2.6 times the measured."}, "notes": ["BoltzTraP2 interpolated the bands from 826 irreducible k-points. The sums over the Fermi surface are at 300 K, without spin–orbit coupling. The plasma frequency is Drude's, unscreened. All electrons are taken to have one mean free path λ, which isn't calculated. Correlations that make electrons heavier are left out."], "structure": {"cell": {"a": 4.993, "c": 24.186}, "sites": [["Ta", "3a", 0, 0, 0], ["Ta", "3a", 0, 0, 0.1247], ["Ta", "3a", 0, 0, 0.4994], ["V", "3a", 0, 0, 0.3116], ["V", "3a", 0, 0, 0.8133], ["V", "9b", 0.1665, 0.8335, 0.394], ["V", "9b", 0.1664, 0.8336, 0.897], ["Ir", "3a", 0, 0, 0.6235]], "relaxed_in": "r²SCAN", "starting_structure": "a calculated one from the Alexandria database"}, "values": {"plasma_frequency_eV": 3.33, "rms_fermi_velocity_1e5_m_per_s": 2.97, "resistivity_times_mean_free_path_1e-16_ohm_m2": 14.7, "lowest_plasma_frequency_eV": 3.22, "highest_plasma_frequency_eV": 3.39, "resistivity_times_mean_free_path_along_best_axis_1e-16_ohm_m2": 13.8, "resistivity_times_mean_free_path_along_worst_axis_1e-16_ohm_m2": 16.9}, "ground_state": {"method": "r²SCAN", "program": "dft", "energy_above_hull_meV_per_atom": 86, "magnetic_order": "none"}, "notes_on_the_results": {"notes": ["The plasma frequency is 3.39 eV in the ab plane and 3.22 along c, with a root mean square of 3.33. On their own k-mesh, these sums have 0.70 states per eV and atom at the Fermi level.", "The resistivity times λ is 13.8 × 10⁻¹⁶ Ω m² in the ab plane and 16.9 along c, with a harmonic mean of 14.7."]}, "run_times": {"this_property": ["r²SCAN single point with band energies (12 atoms, 256 k-points, bands at 58 k-points): 34 s on 4 vCPUs (Intel Xeon).", "r²SCAN single point with band energies, 6 runs (12 atoms, 256 k-points): from 8 s (bands at 132 k-points) to 43 s (bands at 320 k-points) on 16 vCPUs, summing to 3.0 min.", "BoltzTraP2, band interpolation and Boltzmann transport, 4 runs (12 atoms): from 5 s (6 bands, 58 irreducible k-points) to 10 s (7 bands, 826 irreducible k-points) on 4 vCPUs (AMD EPYC), summing to 28 s.", "Together these used 52 vCPU-minutes."]}}